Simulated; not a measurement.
{"formula": "Ti2IBr3", "space_group": "Pmn2_1", "property": "one free layer's structure and bands, and the energy to peel it off the crystal", "method": {"name": "r²SCAN+U+rVV10 (U = 1.4 eV on Ti), with HSE06 for the gap that is marked so", "program": "dft", "known_error": "Layers with moments or a Hubbard U are all but untested against measurement, and in our tests of r²SCAN+rVV10 on others its exfoliation energies lay within the wide scatter of measurements for three crystals and 35% under the one measurement for a fourth, the gaps of 11 monolayers were on average a fifth narrower than tunnelling spectra give on a substrate (which itself narrows them), and the ionisation energies of three dichalcogenides were within 0.15 eV of the usual values on a substrate, so that with the narrow gaps their affinities came out 0.4 to 0.6 eV too large, while wide-gap BN's ionisation energy was 1.5 eV too small. Those tests were all without HSE06."}, "notes": ["The gap is called direct or indirect in the zone of the layer's magnetic cell.", "Here k is in the reciprocal vectors of the layer's cell.", "The layer is polar, so its ionisation energies and affinities are for its lower face and then its upper one, by the heights in its structure.", "The layer's gap and levels depend on the Hubbard U, and on the program: in our tests on three such layers, two programs' gaps differed by 0.03 to 0.5 eV.", "The layer's other figures leave out spin–orbit coupling.", "The free layer keeps the order of spins that it has within the crystal, and no other was tried.", "The shortest contact between the crystal's layers is I–Br.", "The layer was relaxed with about 14 Å of vacuum between its images, keeping its symmetry, and wasn't tested for distortions or unstable vibrations. Its cell is converged to about 0.3% by its stress, with any steps made between relaxations in fixed cells.", "The space group and the ground state are the bulk crystal's, as are the sizes of the errors in the later notes, though their warnings about the method hold for the layer too.", "The remaining notes are on the crystal's structure and ground state.", "In our tests on five chlorides and bromides, the gap in r²SCAN with a U was up to 1.5 eV too narrow.", "r²SCAN+U+rVV10 can choose the wrong magnetic order, or give one to a crystal that really has none."], "caution": "Some of these results are doubtful; see the notes after them.", "structure": {"free_layer": {"layer_group_in_its_standard_setting": "p1", "cell": {"a": 7.925, "b": 7.947, "gamma": 119.85}, "columns": ["element", "x", "y", "height_Å", "moment_within_its_sphere_μB"], "atoms": [["Ti", 0.4596, 0.0405, 0.139, -1.62], ["Ti", 0.9596, 0.5405, 0.139, 1.62], ["Ti", 0.4572, 0.5428, 0.144, -1.61], ["Ti", 0.9572, 0.0428, 0.144, 1.61], ["I", 0.2922, 0.2095, -1.638, 0.0], ["I", 0.7922, 0.7095, -1.638, 0.0], ["Br", 0.2931, 0.7089, -1.336, 0.0], ["Br", 0.7931, 0.2089, -1.336, 0.0], ["Br", 0.1232, 0.8744, 1.606, 0.0], ["Br", 0.6232, 0.3744, 1.606, 0.0], ["Br", 0.1241, 0.3736, 1.638, 0.0], ["Br", 0.6241, 0.8736, 1.638, 0.0]], "relaxed_in": "r²SCAN+U+rVV10 (U = 1.4 eV on Ti)"}, "bulk_crystal": {"cell": {"a": 3.977, "b": 6.868, "c": 12.925}, "sites": [["Ti", "2a", 0, -0.0864, -0.0022], ["Ti", "2a", 0, 0.5801, 0.5], ["I", "2a", 0, 0.9181, 0.6344], ["Br", "2a", 0, 0.2517, 0.3832], ["Br", "2a", 0, 0.251, 0.8857], ["Br", "2a", 0, 0.5849, 0.1149]], "relaxed_in": "r²SCAN+U+rVV10 (U = 1.4 eV on Ti)", "starting_structure": "a calculated one from the Open Quantum Materials Database"}}, "values": {"exfoliation_energy_meV_per_Å2": 11.9, "exfoliation_energy_meV_per_atom": 54, "layer_band_gap_eV": 2.15, "layer_gap_is_direct": null, "layer_least_direct_gap_eV": 2.21, "layer_least_direct_gap_at": "Γ", "layer_band_gap_hse06_eV": 2.64, "layer_band_gap_with_spin_orbit_eV": 2.13, "layer_ionisation_energy_eV": [5.28, 5.32], "layer_electron_affinity_eV": [3.13, 3.17], "layer_step_in_vacuum_level_eV": 0.04, "layer_magnetic_order": "antiferromagnetic", "layer_thickness_between_outermost_nuclei_Å": 3.28, "layer_strain_when_freed_percent": 0.0, "layer_spacing_in_the_crystal_Å": 6.46, "shortest_contact_between_layers_Å": 3.96}, "ground_state": {"method": "r²SCAN+U+rVV10", "program": "dft", "energy_above_hull_meV_per_atom": 11, "magnetic_order": "antiferromagnetic"}, "notes_on_the_results": {"notes": ["The layer's gap comes out indirect, with its valence top at k = (0.5, 0) and its conduction bottom at Γ, but by under 0.1 eV, too little for the method to settle.", "In HSE06, by the DFT code, at the same positions and without spin–orbit coupling or a dipole correction, the layer's gap is 2.64 eV. The crystal's gap in HSE06 is 2.56 eV.", "In the DFT code's r²SCAN+U+rVV10, with no dipole correction, the layer's gap is 2.13 eV with spin–orbit coupling and 2.15 eV without. The run with the coupling was started with the spins along the layer's normal.", "The cell given is the layer's magnetic one, with 2 times the area of its chemical cell.", "Its electrons with a Hubbard U keep the orbitals that they fill in the crystal.", "The remaining notes are on the crystal's structure and ground state.", "The crystal's relaxation moved far from the starting structure."]}, "run_times": {"this_property": ["r²SCAN+U+rVV10 single point, 9 runs (spin-polarised): from 12 s (12 atoms, 9 k-points, cell with vacuum) to 67 s (24 atoms, 3×3×3 k-mesh) on 16 vCPUs, summing to 3.9 min.", "r²SCAN+U+rVV10 relaxation in a fixed cell (12 atoms, 9 k-points, spin-polarised, cell with vacuum, 4 steps): 15 s on 16 vCPUs (AMD EPYC).", "r²SCAN+U+rVV10 single point with band energies, 5 runs (12 atoms, spin-polarised, cell with vacuum): from 16 s (9 k-points, bands at 16 k-points) to 83 s (9 k-points, bands at 55 k-points) on 16 vCPUs, summing to 3.6 min.", "HSE06 single point with band energies, 4 runs (bands at 1 k-point, spin-polarised): from 26 s (12 atoms, 9 k-points, cell with vacuum) to 93 s (24 atoms, 12 k-points) on 32 vCPUs (Intel Xeon), summing to 4.1 min.", "PBEsol+U single point, 4 runs (4 k-points, spin-polarised): from 20 s (12 atoms, cell with vacuum) to 25 s (24 atoms) on 4 vCPUs (Intel Xeon), summing to 91 s.", "PBEsol+U search for the lowest filling of the orbitals, 2 runs (4 k-points, spin-polarised, light settings): 2.5 min (12 atoms, cell with vacuum) and 6.6 min (24 atoms) on 4 vCPUs (Intel Xeon).", "r²SCAN+U+rVV10+SOC single point with band energies (12 atoms, 12 k-points, bands at 14 k-points, cell with vacuum): 47 s on 16 vCPUs (Intel Xeon).", "Together these used 5.1 vCPU-hours."]}}